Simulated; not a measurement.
{"material": "A free film of α (corundum, R-3c) Al2O3 with (11-20) faces, 6 layers of cations thick, at its crystal's own lattice, with 4 × (HF taken up) on each face of the cell", "series": ["A free film of α (corundum, R-3c) Al2O3 with (11-20) faces, 6 layers of cations thick, at its crystal's own lattice, with both faces ended alike. What changes is the ending.", "A free film of α (corundum, R-3c) Al2O3 with (11-20) faces, 6 layers of cations thick, at its crystal's own lattice, with n × (HF taken up) on each face of the cell. What changes is the number n."], "method": "Plane-wave PAW DFT in VASP 6.6.1, with static nuclei and a 600 eV cutoff, on a neutral periodic film of Al24O36F8H8 with 14 Å of vacuum and a dipole correction. It was cut from the crystal's r²SCAN+rVV10 structure (indexed on a cell of 4.750, 4.750 and 12.963 Å at 90.0°, 90.0° and 120.0°), with a face of 5.118 × 6.982 Å at 84.2°. Energies are on a 2×2 k-mesh that is shifted off Γ. Levels are on a 4×2 one with Γ, which can miss a band's edge, and so are HSE06's energies, as differences from r²SCAN+rVV10's. One-shot HSE06 is HSE06's energy and levels on r²SCAN+rVV10's orbitals, without self-consistency. There is no vibrational energy, substrate or electrode. The learned potential PET-MAD, with an electrostatic term of ours, relaxed 722 arrangements of a face on 1 cut of the crystal, with the inside held, and then 48 whole films. With its steps, r²SCAN+rVV10 relaxed 3 structures, and this is the lowest that keeps the phase. The others ended +0.02 and +0.03 eV from it. No larger cell was searched, and no other phase unless the film fell into it. Every atom was free, with no symmetry. The other functionals' values are single points on that structure and on its crystal's. By our own marks, a film keeps its phase if at most a twentieth of its middle layers' bonds break, as few are new, and as vectors they lie within 0.35 Å of the crystal's on average. A bond that moves by over 1.2 Å counts as broken.", "known_errors": ["We have no measured energy for this sort of ending.", "The crystals' ionisation energies in HSE06, one-shot or self-consistent, against 9 from photoemission on oxides and GaN: 7% off on average (our mark is 10%), and 3 are too large in size; the changes between them are 71% off (mark 50%), and 24 of 27 go the right way. This missed our marks.", "A search with twice the effort, from another seed, found a lower form, by over 0.02 J/m², in 3 of 34 films with an ending or moved ions that keep their phase. The largest gain was 0.09 J/m², or 8% of their mean surface energy.", "The records give the forms so found, but a film with no such start may have missed as much.", "With hydrogen on the faces, the levels depend on which of several nearly tied arrangements is lowest. In 33 of our first 94 watered films with several forms, those within 0.1 eV of each other differed by over 0.5 eV in the vacuum's step, and by up to 1.9 eV, or 30% of an ionisation energy.", "In PBEsol, Quantum ESPRESSO's energies for each area differ from VASP's by 1.1% on average, in 82 of our bare films.", "On average over the 27 of our bare Al2O3 films that had both, one-shot HSE06 differs from self-consistent HSE06 by 0.2% in the energy for each area, +0.06 eV (+0.8%) in the ionisation energy and -0.01 eV (-0.2%) in the gap."], "doubts": ["Some of these results are doubtful; see the notes after them."], "thickness_at_the_crystal's_density_nm": 1.42, "r²SCAN+rVV10_phase": "Of the 72 bonds that its middle has as cut, it has broken 0, and it has made 0 new. As vectors they lie 0.01 Å from the crystal's. The coordination there is 5.8. So it keeps its phase.", "energies": {"about": "The film's energy over that of its crystal and the gases, for the area of its two faces, so it's their mean. The cell takes up 8 HF, as free molecules at 0 K.", "surface_energy_J_per_m2": {"r²SCAN+rVV10": -1.307, "r²SCAN": -1.354, "PBEsol": -1.188, "LDA": -1.571, "one-shot HSE06": -1.127}, "the_compound's_usual_phase": "α (corundum, R-3c)", "the_film's_energy_over_that_phase's_crystal_and_the_gases_meV_per_cation": {"r²SCAN+rVV10": -241.6, "r²SCAN": -250.3, "PBEsol": -219.6, "LDA": -290.5, "one-shot HSE06": -208.4}, "coverage": "11.25 × (HF taken up) per nm²", "energy_of_the_change_from_the_bare_film_eV": {"for": "each (HF taken up)", "r²SCAN+rVV10": -2.13, "r²SCAN": -2.021, "PBEsol": -1.855, "LDA": -2.205, "one-shot HSE06": -1.805, "methods_agree_on_the_sign": "yes"}}, "r²SCAN+rVV10_stress": {"about": "The film's stress beyond its crystal's, as the mean of its two faces. It's positive where a face would shrink, and x is along the cell's first axis.", "surface_stress_N_per_m": {"xx": -1.88, "yy": -0.49, "xy": -0.23}}, "levels_eV": {"the_top's_vacuum_over_the_bottom's": {"r²SCAN+rVV10": -0.01, "r²SCAN": -0.01, "PBEsol": -0.01, "LDA": -0.01}, "about_the_edges": "Against the vacuum beside each face. The film's own edges are its last filled and first empty levels, wherever in the film they lie. The crystal's edges are those of the bulk, placed by the mean potential at the middle layers' cations, so they leave out surface states and confinement.", "the_film's_own_edges": {"r²SCAN+rVV10": {"top": {"ionisation_energy": 8.07, "electron_affinity": 1.11}, "bottom": {"ionisation_energy": 8.07, "electron_affinity": 1.11}, "gap": 6.96}, "one-shot HSE06": {"top": {"ionisation_energy": 8.88, "electron_affinity": 1.08}, "bottom": {"ionisation_energy": 8.89, "electron_affinity": 1.08}, "gap": 7.8}}, "the_crystal's_edges": {"r²SCAN+rVV10": {"top": {"ionisation_energy": 8.04, "electron_affinity": 0.85}, "bottom": {"ionisation_energy": 8.05, "electron_affinity": 0.86}, "gap": 7.19}, "one-shot HSE06": {"top": {"ionisation_energy": 8.85, "electron_affinity": 0.72}, "bottom": {"ionisation_energy": 8.86, "electron_affinity": 0.72}, "gap": 8.14}}, "change_in_the_crystal's_ionisation_energy_from_the_bare_film_as_the_faces'_mean": {"r²SCAN+rVV10": -0.78, "one-shot HSE06": -0.78, "methods_agree_on_the_sign": "yes"}}, "r²SCAN+rVV10_structure": {"about": "Coordinations are Hoppe's effective ones, with their weighted bond lengths. An anion's charge is Bader's, with its hydrogens'. A face's anions are those down to 1.2 Å under its outer layer of cations.", "space_group_within_0.05_A": "P-1", "its_cut_leaves_two_like_faces": true, "the_crystal": {"coordination": 5.8, "bond_A": 1.899, "bader_charge_e": 2.52, "anions": ["6 O on 4 cations at 1.91 Å, -1.68 e"]}, "layers_of_cations_from_the_top": {"coordination": [5.6, 5.8, 5.8, 5.8, 5.8, 5.6], "bond_A": [1.858, 1.898, 1.898, 1.898, 1.898, 1.858], "bader_charge_e": [2.53, 2.52, 2.52, 2.52, 2.52, 2.53]}, "spacings_between_them_A": [2.384, 2.373, 2.375, 2.373, 2.384], "their_changes_from_the_crystal's_percent": [0.4, -0.1, 0.0, -0.1, 0.4], "each_face's_anions_and_any_foreign_ones_inside": {"top": ["2 F on 1 cation at 1.70 Å, -0.86 e", "2 F on 2 cations at 1.82 Å, -0.87 e", "3 O on 4 cations at 1.90 Å, -1.67 e", "2 OH on 3 cations at 1.94 Å, -0.85 e", "1 OH2 on 0 cations, +0.06 e"], "bottom": ["2 F on 1 cation at 1.70 Å, -0.86 e", "2 F on 2 cations at 1.82 Å, -0.87 e", "3 O on 4 cations at 1.90 Å, -1.67 e", "2 OH on 3 cations at 1.94 Å, -0.85 e", "1 OH2 on 0 cations, +0.06 e"]}, "cell_A": [[5.118, 0.0, 0.0], [0.71, 6.946, 0.0], [0.0, 0.0, 32.6]], "fractional_positions": {"H": "0.7686 0.9169 0.7849; 0.9499 0.0670 0.7698; 0.6744 0.0821 0.7342; 0.3005 0.4080 0.7323; 0.2000 0.0927 0.2675; 0.8259 0.4186 0.2656; 0.5503 0.4348 0.2300; 0.7320 0.5848 0.2151", "O": "0.7702 0.0513 0.7783; 0.3470 0.4118 0.7036; 0.6507 0.0917 0.7029; 0.6540 0.5965 0.6592; 0.3464 0.9033 0.6586; 0.0017 0.2495 0.6539; 0.5002 0.2517 0.6385; 0.1533 0.5973 0.6316; 0.8465 0.9032 0.6314; 0.8473 0.4029 0.5869; 0.1533 0.0977 0.5868; 0.5002 0.7499 0.5807; 0.0003 0.7499 0.5644; 0.6532 0.0973 0.5589; 0.3474 0.4033 0.5588; 0.3470 0.9037 0.5140; 0.6536 0.5966 0.5140; 0.0003 0.2503 0.5080; 0.5002 0.2501 0.4918; 0.8469 0.9038 0.4859; 0.1535 0.5967 0.4858; 0.1531 0.0972 0.4410; 0.8473 0.4031 0.4409; 0.5002 0.7505 0.4354; 0.0003 0.7505 0.4192; 0.3472 0.4028 0.4130; 0.6532 0.0976 0.4129; 0.6539 0.5973 0.3685; 0.3471 0.9031 0.3682; 0.0003 0.2488 0.3613; 0.4988 0.2510 0.3460; 0.1540 0.5972 0.3412; 0.8464 0.9040 0.3406; 0.8497 0.4088 0.2969; 0.1534 0.0887 0.2963; 0.7300 0.4504 0.2216", "F": "0.1728 0.0918 0.7295; 0.8457 0.4131 0.7291; 0.5009 0.7521 0.7225; 0.0016 0.7533 0.7059; 0.4988 0.7472 0.2939; 0.9995 0.7484 0.2774; 0.6549 0.0873 0.2707; 0.3277 0.4086 0.2703", "Al": "0.7158 0.3520 0.6839; 0.2929 0.1464 0.6826; 0.7026 0.8452 0.6813; 0.2996 0.6582 0.6813; 0.7949 0.1498 0.6097; 0.2055 0.3516 0.6096; 0.7965 0.6474 0.6088; 0.2027 0.8526 0.6085; 0.7044 0.3516 0.5364; 0.2963 0.1488 0.5364; 0.7035 0.8526 0.5363; 0.2972 0.6476 0.5362; 0.2033 0.8528 0.4636; 0.7970 0.6478 0.4635; 0.2041 0.3516 0.4634; 0.7961 0.1488 0.4634; 0.2978 0.6478 0.3913; 0.7040 0.8531 0.3910; 0.2949 0.1489 0.3903; 0.7056 0.3507 0.3902; 0.2007 0.8423 0.3185; 0.7977 0.6554 0.3185; 0.2075 0.3541 0.3173; 0.7846 0.1486 0.3159"}}, "notes_on_the_results": {"doubts": ["Some of its molecules are on no cation, and can turn at little cost, so its levels and the vacuum's step are those of just one of many nearly tied arrangements."]}, "run_times": ["a search of the faces with the learned potential PET-MAD, 5 runs (60 to 76 atoms): 154 to 381 s each on 16 vCPUs (AMD EPYC, Intel Xeon).", "relaxations with the learned potential PET-MAD, 2 runs (60 to 76 atoms): 22 to 41 s each on 8 vCPUs (Intel Xeon).", "a film's PBEsol single point in Quantum ESPRESSO (60 atoms): 687 s on 16 vCPUs (AMD EPYC).", "a crystal's PBEsol single point in Quantum ESPRESSO (10 atoms): 27 s on 8 vCPUs (Intel Xeon)."]}